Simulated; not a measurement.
{"formula": "LuFe2O4", "space_group": "Pm", "property": "effective masses", "method": {"name": "r²SCAN+U without spin–orbit coupling or phonons, as the bare bands' conductivity masses, averaged over each edge's carriers at 300 K", "program": "The DFT code and BoltzTraP2 26.3.1"}, "notes": ["A carrier's mass is the harmonic mean over directions.", "The distance to the next band is the least at one k-point, among the states within 0.1 eV of the edge.", "r²SCAN puts lutetium's filled 4f level too high, so it may form the valence top here or mix into it, where a real crystal's doesn't.", "The moments are held in their order, which a real crystal may have lost at 300 K. Another order, even of nearly the same energy, can halve or double a heavy mass.", "Values are capped at 50 mₑ. A heavier mass is only rough, and the interpolation's noise can make it far too light.", "These masses can depend strongly on the U, and with the same U two codes differed by a quarter in one of our tests. Real carriers in such a crystal may hop as small polarons, which are left out.", "The remaining notes are on the crystal's structure and ground state.", "In our tests on oxides, the gap in r²SCAN with a U missed measured ones by 0.5 eV on average, and was about as often too wide as too narrow.", "r²SCAN+U can choose the wrong magnetic order, or give one to a crystal that really has none."], "caution": "Some of these results are doubtful; see the notes after them.", "structure": {"cell": {"a": 5.82, "b": 3.249, "c": 8.389, "beta": 100.3}, "sites": [["Lu", "1a", 0, 0, 0], ["Lu", "1b", 0.4623, 0.5, 0.8685], ["Fe", "1a", 0.123, 0, 0.5658], ["Fe", "1a", 0.6607, 0, 0.5723], ["Fe", "1b", 0.3322, 0.5, 0.3062], ["Fe", "1b", 0.7997, 0.5, 0.293], ["O", "1a", 0.0861, 0, 0.313], ["O", "1a", 0.2049, 0, 0.8014], ["O", "1a", 0.5611, 0, 0.3299], ["O", "1a", 0.6895, 0, 0.7999], ["O", "1b", 0.2609, 0.5, 0.0732], ["O", "1b", 0.3939, 0.5, 0.5581], ["O", "1b", 0.7742, 0.5, 0.0631], ["O", "1b", 0.8711, 0.5, 0.539]], "relaxed_in": "r²SCAN+U (U = 2.5 eV on Fe)", "starting_structure": "a calculated one from the Open Quantum Materials Database"}, "values": {"electron_mass_mₑ": 4.8, "electron_masses_by_direction_mₑ": {"along a": 1.6, "along b": "over 50", "normal to the ab plane": "over 50"}, "electron_density_of_states_mass_mₑ": 10, "effective_density_of_conduction_states_at_300_K_per_cm3": 8.2e+20, "distance_to_the_next_conduction_band_of_its_spin_eV": 0.05, "hole_mass_mₑ": 6.2, "hole_masses_by_direction_mₑ": {"along a": 2.2, "along b": 31, "normal to the ab plane": "over 50"}, "hole_density_of_states_mass_mₑ": 10, "effective_density_of_valence_states_at_300_K_per_cm3": 8e+20, "distance_to_the_next_valence_band_of_its_spin_eV": 0.09}, "ground_state": {"method": "r²SCAN+U", "program": "dft", "energy_above_hull_meV_per_atom": 27, "magnetic_order": "antiferromagnetic"}, "notes_on_the_results": {"notes": ["Electrons: 1.63 mₑ along a, 76 along b and 14000 normal to the ab plane, with a harmonic mean of 4.80. Their density-of-states mass, with all bands and valleys, is 10.2 mₑ. At the edge's own wavevector, the next band of its spin lies 0.05 eV higher. Among the states within 0.1 eV of the edge, that vertical distance is no smaller.", "Holes: 2.22 mₑ along a, 31.4 along b and 2100 normal to the ab plane, with a harmonic mean of 6.22. Their density-of-states mass, with all bands and valleys, is 10.1 mₑ. At the edge's own wavevector, the next band of its spin lies 0.09 eV lower. Among the states within 0.1 eV of the edge, that vertical distance is no smaller.", "HSE06 puts a band edge in another valley, so the masses may differ from these.", "The magnetic cell is twice as large as the crystal's primitive cell. That folds the bands, so the next band can be the same one, brought from another wavevector.", "The remaining notes are on the crystal's structure and ground state.", "Another structure of this formula, one from the Materials Project in space group P-1, lies 7 meV per atom below the crystal.", "The lowest calculated mixture of competing phases rests on the fitted energy of Fe, with which that metal's compounds are usually off by 0.1 eV for each of its atoms, and seldom by over 0.3. Alloys and other metal-rich compounds of Fe are left out in r²SCAN+U, and one of them might lower the mixture.", "In its magnetic order, a distortion shifts atoms by up to 0.02 Å, which is averaged out in the structure that is given."], "on_the_method": {"known_error": "We have no test on magnets or on bands as narrow as its electrons' and holes', whose masses depend strongly on the functional and the U, and whose real carriers often hop as small polarons."}}, "run_times": {"this_property": ["r²SCAN+U single point with band energies, 6 runs (28 atoms, 126 k-points, spin-polarised): from 1.7 min (bands at 85 k-points) to 3.6 min (bands at 275 k-points) on 16 vCPUs (AMD EPYC), summing to 15 min.", "BoltzTraP2, band interpolation and Boltzmann transport (28 atoms, 8 bands, 332 irreducible k-points): 4 s on 4 vCPUs (AMD EPYC).", "Together these used 4.1 vCPU-hours."]}}